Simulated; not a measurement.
{"formula": "C10H8N2O5", "space_group": "Ima2", "property": "spin–orbit splittings at the band edges", "method": {"name": "r²SCAN with spin–orbit coupling", "program": "dft", "known_error": "In our tests on 11 semiconductors with no atom heavier than tellurium, r²SCAN's split-off energies were typically 5% under the measured ones (in Carrier and Wei, arXiv:cond-mat/0403409), while its gaps are usually too narrow, and its spin splittings have had only one test against measurement (Sakano et al., arXiv:1205.3005)."}, "notes": ["The bands, and so the gap, were made self-consistent with spin–orbit coupling, with no atom moved.", "Coordinates of k are in the reciprocal axes of the conventional cell."], "caution": "The crystal's structure or ground state is in some doubt; see the notes after the results.", "structure": {"cell": {"a": 5.959, "b": 9.065, "c": 17.509}, "sites": [["C", "4b", 0.25, 0.039, 0], ["C", "4b", 0.25, 0.1361, 0.0693], ["C", "4b", 0.25, 0.1694, 0.9535], ["C", "4b", 0.25, 0.2327, 0.518], ["C", "4b", 0.25, 0.5579, 0.2407], ["C", "4b", 0.25, 0.5735, 0.8444], ["C", "4b", 0.25, 0.6092, 0.166], ["C", "4b", 0.25, 0.6567, 0.3014], ["C", "4b", 0.25, 0.6937, 0.786], ["C", "4b", 0.25, 0.7403, 0.6537], ["H", "4b", 0.25, 0.0595, 0.7523], ["H", "4b", 0.25, 0.207, 0.3634], ["H", "4b", 0.25, 0.5336, 0.1179], ["H", "4b", 0.25, 0.5302, 0.9584], ["H", "4b", 0.25, 0.5355, 0.7], ["H", "4b", 0.25, 0.617, 0.3598], ["H", "4b", 0.25, 0.6899, 0.5973], ["H", "4b", 0.25, 0.7198, 0.9339], ["O", "4b", 0.25, 0.0565, 0.3208], ["O", "4b", 0.25, 0.0971, 0.5277], ["O", "4b", 0.25, 0.1194, 0.1392], ["O", "4b", 0.25, 0.1854, 0.8793], ["O", "4b", 0.25, 0.596, 0.488], ["N", "4b", 0.25, 0.6124, 0.917], ["N", "4b", 0.25, 0.6477, 0.713]], "relaxed_in": "r²SCAN+rVV10", "starting_structure": "a measured one from the Crystallography Open Database"}, "values": {"r²SCAN_gap_without_the_coupling_eV": 1.38, "r²SCAN_gap_with_the_coupling_eV": 1.38, "valence_top_at": "near k = (0, 0.47, 0.03)", "conduction_bottom_at": "near k = (0, 0.53, 0.03)", "valence_spin_splitting_meV": 0, "valence_spin_splitting_coefficient_α_eV_Å": "under 0.05", "conduction_spin_splitting_meV": 0, "conduction_spin_splitting_coefficient_α_eV_Å": "under 0.05"}, "ground_state": {"method": "r²SCAN+rVV10", "program": "dft", "energy_above_hull_meV_per_atom": 262, "magnetic_order": "none"}, "notes_on_the_results": {"notes": ["Without the coupling, the valence edge at the zone-boundary point k = (0, 0.5, 0.5) has three levels within 254 meV. With it, the second pair of levels there lies 238 meV lower than the first, and the third 254 meV lower. The closest fit to one threefold level has a split-off energy of under 1 meV. That doesn't count as a value, since unrelated levels can fit so small an energy by chance.", "Without the coupling, the conduction edge isn't a threefold level that lies clear of the other bands, so it gets no split-off energy.", "Spins at the valence edge: the band's two branches lie within 1 meV of each other. Near the zone-boundary point k = (0, 0.5, 0.5) they have no splitting that is linear in k, or one with a coefficient under 0.05 eV Å.", "Spins at the conduction edge: the band's two branches lie within 1 meV of each other. Near the zone-boundary point k = (0, 0.5, 0.5) they have no splitting that is linear in k, or one with a coefficient under 0.05 eV Å.", "The remaining notes are on the crystal's structure and ground state.", "Its volume ends 6% smaller than in the measured structure from which it began. The calculation leaves out thermal and zero-point expansion.", "In our tests on crystals of molecules, so narrow a gap in r²SCAN+rVV10 was typically 25 to 40% narrower than HSE06's, which may itself be too narrow."]}, "run_times": {"this_property": ["r²SCAN single point (50 atoms, 24 k-points): 24 s on 4 vCPUs (Intel Xeon).", "r²SCAN single point (50 atoms, 96 k-points): 14 s on 16 vCPUs (AMD EPYC).", "r²SCAN single point with band energies, 3 runs (50 atoms, 24 k-points): from 16 s (bands at 46 k-points) to 20 s (bands at 40 k-points) on 16 vCPUs (AMD EPYC), summing to 52 s.", "r²SCAN+SOC single point with band energies (50 atoms, 24 k-points, with a search for the band edges over many further k-points): 81 s on 16 vCPUs (AMD EPYC).", "Together these used 41 vCPU-minutes."]}}